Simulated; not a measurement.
{"formula": "GeO", "space_group": "P2_12_12_1", "property": "lattice thermal conductivity", "of": {"temperature_K": 600}, "method": {"name": "the phonons' Boltzmann equation with three-phonon, four-phonon and isotope scattering, and wave-like tunnelling between branches, on forces from r²SCAN", "program": "The DFT code, phono3py 4.13 and FourPhonon 1.3, with our own scripts for the force constants", "known_error": "In our test of r²SCAN near 300 K on 7 crystals with such strongly damped phonons, it was typically a factor of 1.4 from the measured value, and mostly too low."}, "notes": ["The conductivity is a mean over directions, for the perfect lattice as it is at 0 K, whether or not that survives to this temperature.", "The force constants were fitted to the forces in 86 randomly displaced supercells, with Born charges found by perturbation theory with r²SCAN.", "The strongest bonds set the cubic forces' share, which says little of a loosely held atom.", "The carriers' medians are weighted by the heat that each mode carries, and that of the free path needn't be the product of the other two. These medians follow whichever modes still carry the heat, so more scattering can raise them.", "Branches are counted from the lowest at each wavevector.", "The phonons' mesh has 495 wavevectors, and a listed mode's share of the heat is that of all its equivalent wavevectors together. The modes nearest Γ also stand for the longer waves that the mesh misses, so their shares, and those of the lowest frequencies, depend on the mesh.", "Tunnelling between branches is in the conductivity, and is left out of the shares of the heat and of the medians.", "An element's sites are numbered in the order in which the structure lists them.", "Wavevectors q are in the reciprocal axes of the conventional cell.", "The remaining notes are on the crystal's structure and ground state.", "The gap in r²SCAN is typically 20 to 30% too narrow, by our tests."], "caution": "Some of these results are doubtful; see the notes after them.", "values": {"conductivity_W_per_m_K": 1.5, "conductivity_by_axis_W_per_m_K": {"a": 1.5, "b": 1.4, "c": 1.6}, "isotopically_pure_conductivity_W_per_m_K": 1.5, "conductivity_in_100_nm_grains_W_per_m_K": 1.3, "conductivity_by_axis_within_one_100_nm_grain_W_per_m_K": {"a": 1.3, "b": 1.2, "c": 1.4}, "frequency_below_which_heat_is_carried_in_100_nm_grains_cm-1": {"50%": 52, "90%": 211}, "percent_of_heat_by_the_lowest_three_branches_in_100_nm_grains": 55, "lattice_thermal_diffusivity_mm2_per_s": 0.58, "isochoric_heat_capacity_MJ_per_m3_K": 2.55, "heat_carriers": {"median_free_path_nm": 7.7, "median_speed_km_per_s": 1.9, "median_lifetime_ps": 4.1, "percent_of_heat_capacity_that_carries_half_the_heat": 1.3}, "frequency_below_which_heat_is_carried_cm-1": {"50%": 46, "90%": 174}, "percent_of_heat_by_frequency_cm-1": {"0 to 50": 54, "50 to 100": 28, "100 to 150": 6, "150 to 200": 3, "200 to 250": 2, "250 to 300": 1, "300 to 350": 1, "over 350": 5}, "percent_of_heat_by_branch": {"1": 19, "2": 20, "3": 21, "4": 6, "5": 9, "6": 4, "7 to 48": 21}, "modes_that_carry_the_most_heat": [{"branch": 3, "at": "q = (1/11, 0, 0)", "equivalent_wavevectors": 2, "frequency_cm-1": 22, "speed_km_per_s": 3.4, "lifetime_ps": 23, "percent_of_heat": 2.9}, {"branch": 2, "at": "q = (0, 1/9, 0)", "equivalent_wavevectors": 2, "frequency_cm-1": 18, "speed_km_per_s": 2.5, "lifetime_ps": 36, "percent_of_heat": 2.8}, {"branch": 2, "at": "q = (1/11, 1/9, 0)", "equivalent_wavevectors": 4, "frequency_cm-1": 23, "speed_km_per_s": 2.2, "lifetime_ps": 22, "percent_of_heat": 2.2}, {"branch": 2, "at": "q = (0, 0, 1/5)", "equivalent_wavevectors": 2, "frequency_cm-1": 15, "speed_km_per_s": 2.0, "lifetime_ps": 52, "percent_of_heat": 2.1}, {"branch": 3, "at": "q = (0, 1/9, 1/5)", "equivalent_wavevectors": 4, "frequency_cm-1": 37, "speed_km_per_s": 3.0, "lifetime_ps": 10, "percent_of_heat": 1.9}, {"branch": 3, "at": "q = (0, 1/9, 0)", "equivalent_wavevectors": 2, "frequency_cm-1": 22, "speed_km_per_s": 2.9, "lifetime_ps": 16, "percent_of_heat": 1.8}, {"branch": 1, "at": "q = (0, 0, 1/5)", "equivalent_wavevectors": 2, "frequency_cm-1": 6, "speed_km_per_s": 2.0, "lifetime_ps": 42, "percent_of_heat": 1.8}, {"branch": 1, "at": "q = (1/11, 1/9, 0)", "equivalent_wavevectors": 4, "frequency_cm-1": 19, "speed_km_per_s": 1.9, "lifetime_ps": 20, "percent_of_heat": 1.5}], "heat_capacity_weighted_anharmonic_linewidth_percent_of_frequency": 6.4, "cubic_forces_at_classical_thermal_displacements_percent_of_harmonic": 25, "four_phonon_percent_of_heat_carrying_phonons_scattering": 12, "tunnelling_percent_of_conductivity": 26}, "structure": {"cell": {"a": 4.622, "b": 5.033, "c": 10.605}, "sites": [["Ge", "4a", 0.1152, 0.0017, 0.4859], ["Ge", "4a", 0.2163, 0.7164, 0.7533], ["O", "4a", 0.013, 0.5307, 0.1889], ["O", "4a", 0.2127, 0.6589, 0.9364]], "relaxed_in": "r²SCAN", "starting_structure": "a calculated one from the Alexandria database"}, "ground_state": {"method": "r²SCAN", "program": "dft", "energy_above_hull_meV_per_atom": 190, "magnetic_order": "none"}, "notes_on_the_results": {"notes": ["The conductivity would be 11% higher without four-phonon scattering, and 1% lower in the relaxation-time approximation.", "Our own correction for the longest sound waves, which phono3py's mesh samples poorly, gives 9% of the conductivity.", "The grains' walls are taken to scatter every phonon. The conductivity in grains includes 0.39 W/(m K) of tunnelling, which was calculated again with the walls' scattering added to the modes' widths. The values by axis within one grain include tunnelling.", "Tunnelling isn't calculated again for the mean values without four-phonon scattering and with one isotope of each element, but is held at 0.39 W/(m K).", "By the fitted force constants, the lowest optical mode at Γ is 38 cm⁻¹, with 83% of its kinetic energy on Ge (42% on Ge2 and 41% on Ge1) and 17% on O; and the lowest mode of the waves that double the cell, at q = (0, 0, 1/2), is 22 cm⁻¹, moving the atoms mostly along a, with 84% of its kinetic energy on Ge (42% on Ge1 and 42% on Ge2) and 16% on O. Under 40 cm⁻¹ the fit can be off by tens of cm⁻¹, and can hide a weak instability. A mode can be low because its atoms are heavy, so these shares needn't show which atom is held most loosely.", "At 600 K its phonons are strongly damped. Heat then also shifts their frequencies, which is left out, and can change the value by a third or more.", "A separate calculation of its harmonic spectrum, by frozen waves, found no imaginary mode at its own wavevectors.", "The remaining notes are on the crystal's structure and ground state.", "Another structure of this formula, one built by analogy with a form of PbO, in space group Pca2_1, whose strongest bonds, judged by their lengths, form layers, lies 47 meV per atom below the crystal."]}, "run_times": {"this_property": ["Drawing of randomly displaced supercells: 1 s on 4 vCPUs (AMD EPYC).", "r²SCAN single point, 43 runs: from 7 s (64 atoms, 8 k-points) to 44 s (80 atoms, 12 k-points) on 16 vCPUs, summing to 12 min.", "r²SCAN single point, 45 runs: from 18 s (48 atoms, 12 k-points) to 1.7 min (64 atoms, 12 k-points) on 4 vCPUs, summing to 36 min.", "r²SCAN single point, 2 runs (80 atoms, 12 k-points): 3 s each on one H100 GPU.", "r²SCAN DFPT permittivity and Born charges with their ground state (16 atoms, 100 k-points, further k-points of its own for the field's response): 4.9 min on 4 vCPUs (Intel Xeon Platinum 8124M).", "phono3py and FourPhonon, phonon Boltzmann transport with three-phonon scattering and randomly sampled four-phonon processes, after a fit of force constants to given forces (16 atoms, 495 three-phonon q-points): 4.0 min on 16 vCPUs (AMD EPYC).", "Together these used 7.1 vCPU-hours and 7 s of an H100."]}}